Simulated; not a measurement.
{"formula": "In2O3", "space_group": "Pbcn", "property": "point defect", "of": {"defect": "N on O's site", "site": ["O", "8d", 0.1508, 0.3903, 0.3955]}, "method": {"name": "r²SCAN supercell at one k-point, searched from several starting structures in PBEsol, corrected for its size, and set against HSE06's band edges", "program": "VASP 6.6.1, with our DFT code for the band edges and the permittivity, our DFT code for the search for higher spins, and pydefect 0.10.1 for the correction", "known_error": "Twenty-four acceptors' levels were 0.26 eV from measured ones on average, and mostly too deep; formation energies were 0.5 eV off for Schottky and Frenkel pairs, nearly all in halides, and a like calculation of neutral oxygen vacancies was 0.8 eV off."}, "notes": ["The remaining notes are on the crystal's structure and ground state.", "The gap of an oxide of Zn, Cd, In or tetravalent Sn in r²SCAN is often half the real one."], "caution": "The crystal's structure or ground state is in some doubt; see the notes after the results.", "structure": {"cell": {"a": 7.974, "b": 5.516, "c": 5.611}, "sites": [["In", "8d", 0.1146, 0.2475, 0.0288], ["O", "4c", 0, 0.9573, 0.25], ["O", "8d", 0.1508, 0.3903, 0.3955]], "relaxed_in": "r²SCAN", "starting_structure": "a calculated one from the Materials Project"}, "values": {"host_band_gap_eV": 2.48, "stable_charges": null, "transition_levels": [{"charges": "+3/+2", "above_valence_band_eV": null, "below_conduction_band_eV": null}, {"charges": "+2/0", "above_valence_band_eV": null, "below_conduction_band_eV": null}, {"charges": "0/-1", "above_valence_band_eV": 2.1, "below_conduction_band_eV": 0.37}], "formation_energy_with_fermi_level_at_valence_band_top_eV": {"+3": null, "+2": null, "+1": null, "0": 2.92, "-1": 5.03}, "formation_energy_with_fermi_level_in_mid_gap_eV": null, "growth_for_these_energies": {"favours_the_defect": "most", "chemical_potentials_from_elements_at_0_K_eV": {"N": -1.03, "O": -2.87}, "in_equilibrium_with": ["N₂ gas at 1000 K and 1 bar", "solid InO from Alexandria"]}, "unpaired_electrons": {"+3": null, "+2": null, "0": 1, "-1": 0}, "capture_of_a_carrier": {"charge_before": -1, "captures": "hole", "zero_phonon_line_eV": 2.11, "relaxation_energy_eV": 0.79, "mean_phonon_energy_meV": 44, "huang_rhys_factor": 18.0, "classical_barrier_to_nonradiative_capture_eV": 0.55, "emission_peak_if_radiative_eV": 1.32, "emission_width_at_300_K_eV": 0.53}}, "ground_state": {"method": "r²SCAN", "program": "our DFT code", "energy_above_hull_meV_per_atom": 39, "magnetic_order": "none"}, "notes_on_the_results": {"notes": ["Charges from +3 to −1 were calculated, in a supercell of 80 atoms whose images lie 11.0 Å apart. There, at one mean-value k-point, away from Γ, VASP relaxed 20 defect structures with PBEsol, and then, with r²SCAN, the best at each charge that the defect held. A relaxation stops, often at its first step in the second functional, once it is predicted to gain under 4 meV more in the first or 8 meV in the second, and that gain is counted. One that runs out of steps may have up to 50 meV left. The size correction (after Kumagai and Oba) uses a static permittivity of 12.1 to 15.0 by axis. Of two sites it is on the one that is lowest at a charge of −1, by 0.23 eV in PBEsol. Its other charges were started only there, and on another site its levels may differ.", "Aligned by the mean electrostatic potential, HSE06's valence-band top lies 0.74 eV below r²SCAN's, and its conduction-band bottom 0.15 eV above r²SCAN's, whose gap is 1.59 eV with the supercell's settings. Unless it is said below, a deep level stays put while those edges move, so its depth changes by that edge's shift.", "A charge between +2 and 0 may be stable too.", "At a charge of −1, it has 4 In at 2.11 to 2.21 Å, where O had 4 In at 2.15 to 2.30 Å. At a charge of 0, with one unpaired electron and 70% of the atoms' spin on one N, it has 4 In at 2.15 to 2.40 Å, where O had 4 In at 2.15 to 2.30 Å. At a charge of +2, with one unpaired electron and 78% of the atoms' spin on one N and one O, it has 1 O at 1.37 Å and 2 In at 2.09 to 2.31 Å, where O had 4 In at 2.15 to 2.30 Å (of which 2 In are now 2.55 to 3.43 Å away), and lies 1.0 Å off the site. At a charge of +3, with two unpaired electrons and 82% of the atoms' spin on one N and one O, it has 1 O at 1.30 Å and 2 In at 2.28 to 2.38 Å, where O had 4 In at 2.15 to 2.30 Å (of which 2 In are now 2.54 to 3.24 Å away), and lies 0.8 Å off the site, and one O atom has moved 0.8 Å towards the defect's site.", "Where a closed shell's last filled and first empty orbitals lay close in energy and were at least partly localised, our DFT code relaxed it in r²SCAN both without spin and as a triplet. For the charge of +3, where they lay 0.18 eV apart, the triplet was then relaxed in VASP too, and there it lies 0.67 eV lower than the closed shell, and so takes its place. No state with opposed spins and no net moment was sought.", "At a charge of −1 the defect can capture a hole from the valence-band top, which frees 2.11 eV. The atoms then move, by 2.4 amu^½ Å in mass-weighted distance, and give 0.79 eV to phonons, so the emission peaks at 1.32 eV. Of that relaxation, 0.26 eV is the correction for the cell's size, mostly for the ions' polarisation beyond it. The motion and its forces are only those within the cell. By the forces that set off that motion, the phonons' mean energy is 44 meV, and so the Huang–Rhys factor is 18. That makes the band 0.44 eV wide at half its height in the cold, and 0.53 eV at 300 K. The two states' parabolas cross 0.55 eV up, which is the classical barrier to capture without light. Any error in HSE06's gap passes into these energies. Stiff modes rule the phonons' mean energy, so the Huang–Rhys factor is a lower bound. The hole is taken from its band's edge, though by this method it first traps itself in this crystal, by 0.41 eV, which would lower the zero-phonon line by as much. In our tests in GaN, this method's emission peaks were 0.15 to 0.9 eV too low.", "N₂ and O₂ are taken as no richer than at 1000 K and 1 bar, and all else is at 0 K. With the Fermi level near enough to the valence-band top its energy is below zero, so it would form until it had pushed the Fermi level back.", "No charge more positive than +3 was calculated, though it may reach one, so a level may be missing, and the formation energy too high. Each charge's spin was chosen at a k-point that splits degenerate levels, and in PBEsol unless another came close there or a triplet was run as above, so a higher one may be the true one. Only the nearest neighbours are listed, so longer bonds may be left out. HSE06 often makes so wide a gap too narrow, by a few tenths of an eV or, in the widest, by over 2 eV, so levels may lie further from one edge or both than is given, and one just inside the true gap may be missed. The edges' error also passes into the formation energies of charged states, and of those with a shallow or localised carrier.", "With two or more holes, this defect may have a lower structure than the search found, since the atoms around it can then bond or move in more ways than were tried. So the values that this is likeliest to change aren't given, and the others are for the structures that were found.", "The remaining notes are on the crystal's structure and ground state.", "The crystal lies 39 meV per atom above another structure of this formula, a measured one (COD 2310009) in space group Ia-3."]}, "run_times": {"this_property": ["Our DFT code, r²SCAN single point (20 atoms, 36 k-points): 10 s on 4 vCPUs (AMD EPYC).", "Our DFT code, HSE06 single point with band energies (20 atoms, 32 k-points, bands at 2 k-points): 2.6 min on 16 vCPUs (Intel Xeon).", "Our DFT code, r²SCAN single point with band energies (20 atoms, 90 k-points, bands at 4 k-points): 10 s on 4 vCPUs (AMD EPYC).", "Our DFT code, r²SCAN DFPT Γ-point phonons, permittivity and Born charges with their ground state (20 atoms, 72 k-points, further k-points of its own for the field's response): 2.3 min on 16 vCPUs (AMD EPYC).", "pydefect, finite-size charge corrections, 24 runs: 2 to 3 s each on 4 vCPUs (AMD EPYC), summing to 55 s.", "Our DFT code, r²SCAN relaxation of a supercell's atoms, to compare its spins, 2 runs (80 atoms, 1 k-point): 83 s (7 steps) and 2.5 min (spin-polarised, 4 steps) on 4 vCPUs.", "Its runs, timed or not, include those on the perfect crystal, and any on an element, but not those behind its hull of competing phases."]}}